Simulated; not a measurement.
{"what": "One F atom of 5 eV hits a monolayer of WS₂, along the normal, as an ion from a plasma would", "aimed_at": "a point 0.1 Å from the highest W atom", "series": "Other records change one of the energy, the projectile, the angle, the aim and the surface.", "method": "Born–Oppenheimer dynamics on r²SCAN forces from plane-wave PAW DFT in VASP, at a cutoff of 400 eV, with the PAW files S_GW, W_sv_GW and F_GW_new, the Γ point, Gaussian smearing of 0.08 eV and no dipole correction. Our script moved the atoms by velocity Verlet, with a varying time step. The slab was relaxed in r²SCAN, to forces of 0.01 eV/Å, and starts at rest, with no thermal or zero-point motion. The F arrives as a neutral atom with 5 eV far from the surface, and stands for an ion that has been neutralised on its way in. It starts spin-polarised, and the total spin is free to change. Atoms over 7.1 Å to the side of the first contact have a weak friction, which takes up what would have spread sideways, unless the projectile has touched them or they're off their sites. Spin-polarised states are tried as atoms come loose. They're also tried every 70 steps while a bond is broken. From 8 fs on, up to 32 more trials come every four steps while a recoil of B, C, N, O, S, Se, Mo or W that has been torn from its bonds has no moment, or has come back with a high spin (when a lower one is tried), and up to 20 of them every ten steps while a bond is broken and there's no spin. A torn recoil counts as loose. If a trial's state is lower, and the atom or group that gains the moment is loose, that gets the difference back as motion, having been pulled back by too high a state. Otherwise the difference is lost. Whatever comes clear of the slab is taken out of the cell, and its energy is corrected for the rest of its way by calculating it and the slab apart. The run ends 60 fs after the last atom had 1 eV or was on its way out, or at a limit of time or steps. It goes on for up to 510 fs after the hardest collision while a halogen, or a projectile heavier than He, is driven in and most of the energy is potential, since it may then rebound. If a bond has changed, or the slab has gained or lost an atom, it's then relaxed with its back held, which is a sudden quench.", "surface": "The sheet has the bulk crystal's lattice, and hangs free. For this impact it was repeated sideways, to 2.25 times the area. The cell is W₃₆S₇₂, over 313 Å², and 3.1 Å thick.", "known_errors": "This is one trajectory, and no yield or mean. The first collision changes smoothly with the aim and the energy, but what leaves and what damage stays can change wholly with a shift of a few tenths of an Å, as a real surface's vibrations would bring. The surface is undamaged, where one under a plasma is soon disordered. The electrons stay in their ground state, so an ion's neutralisation energy and any heating of the electrons are left out. Along the part of its path that lies no more than 1 Å outside the slab, Lindhard and Scharff's formula puts the projectile's loss to them at 0.2 eV (4% of its energy), which is only a rough guide for so slow an atom, and ignores the slab's gap, which should lessen it. The usual cells' sizes and frictions were tested with the learned potential NEP89 and a ZBL repulsion, on 780 impacts of Ar at 25 to 75 eV on 13 surfaces, against cells of about 800 to 1,500 atoms, which for the amorphous ones were wider but no deeper. The projectile's fate was the same in 97%, and the energy that it kept differed by a mean 0.4% of the impact's. Where either cell lost an atom off its top, both lost as many in about 70%. The counts of broken bonds differed by 28% of their mean. The sheet has no substrate, which would stiffen it, and could catch or send back what passes through. This sort of impact hasn't been checked against measurements.", "doubts": ["Some of these results are doubtful; see the notes after them."], "depths": "Depths count down from the host's top, which is the highest atom of its own elements in the slab at rest, outside any loose molecule, and are negative above that. Bonds are judged by distance.", "first_atoms_near_the_line_of_flight_in_r²SCAN": [{"atom": "S", "depth_Å": 0.0, "off_the_line_by_Å": 1.77, "bonded_to": "3 W", "its_shortest_bond_Å": 2.41, "Bader_charge_e": -0.7}, {"atom": "S", "depth_Å": 0.0, "off_the_line_by_Å": 1.8, "bonded_to": "3 W", "its_shortest_bond_Å": 2.41, "Bader_charge_e": -0.7}, {"atom": "S", "depth_Å": 0.0, "off_the_line_by_Å": 1.93, "bonded_to": "3 W", "its_shortest_bond_Å": 2.41, "Bader_charge_e": -0.7}, {"atom": "W", "depth_Å": 1.56, "off_the_line_by_Å": 0.1, "bonded_to": "6 S", "its_shortest_bond_Å": 2.41, "Bader_charge_e": 1.41}], "outcome_in_r²SCAN": "The F stays, and once relaxed lies 1.8 Å above the host's top, bonded to 1 S (1.90 Å). Nothing leaves within 702 fs. Once relaxed, the slab's remaining atoms are within 0.1 Å of their places, and no bond between them is broken or new.", "the_trajectory_in_r²SCAN": {"fs": 702, "steps": 242, "the_projectile's_greatest_depth_Å": -0.32, "its_closest_approaches_Å": {"S": 1.42, "W": 1.93}, "greatest_kinetic_energy_of_one_of_the_slab's_atoms_eV": {"S": {"in_the_trajectory": 2.43, "from_a_head-on_collision_of_two_free_atoms": 4.67}, "W": {"in_the_trajectory": 0.32, "from_a_head-on_collision_of_two_free_atoms": 1.7}}, "where_the_energy_is_at_the_end_eV": {"the_motion_of_all_that_left": 0.0, "the_motion_of_all_that_stayed": 1.38, "potential_energy": 2.81, "taken_up_by_friction": 1.0, "lost_by_the_total's_error": -0.19}, "some_steps": {"columns": ["fs", "the projectile's depth, Å", "its kinetic energy, eV", "its nearest atom, Å", "the slab's kinetic energy, eV", "the potential energy, eV"], "rows": [[1.2, -2.76, 5.54, "S 3.28", 0.0, -0.54], [9.6, -2.13, 5.64, "S 2.77", 0.0, -0.64], [17.9, -1.5, 5.33, "S 2.30", 0.0, -0.35], [27.2, -0.88, 3.2, "S 1.93", 0.09, 1.7], [52.6, -0.36, 0.2, "W 1.99", 2.08, 2.71], [88.6, -0.81, 0.24, "S 2.11", 1.95, 2.81], [119.3, -1.0, 0.79, "S 1.56", 1.14, 3.03], [141.3, -1.51, 0.54, "S 2.32", 2.41, 2.05], [278.4, -1.19, 1.16, "S 1.65", 1.39, 2.34], [286.8, -1.01, 0.17, "S 1.42", 1.21, 3.54], [384.5, -2.31, 0.16, "S 2.33", 1.96, 2.7], [510.4, -1.81, 0.08, "S 1.84", 1.76, 2.76], [672.6, -2.25, 0.03, "S 2.46", 3.1, 1.13]]}}, "the_hardest_collision": {"about": "The step with the greatest force on the projectile, before anything had left. Its potential energy counts from the slab at rest and the projectile far away, and is a single point in each method on r²SCAN's structures.", "fs": 286.8, "depth_Å": -1.01, "nearest_atom": "S", "distance_Å": 1.42, "r²SCAN_force_eV_per_Å": 10.2, "the_projectile's_kinetic_energy_eV": 0.17, "potential_energy_eV": {"r²SCAN": 3.54, "r²SCAN+rVV10": 3.45, "PBEsol": 2.76, "RPBE": 3.75}, "the_methods'_spread": "0.99 eV, which is 20% of the impact's energy"}, "afterwards": {"about": "The slab was relaxed in r²SCAN to forces of 0.06 eV/Å, which can leave a few tenths of an eV of strain. The lasting energy is that of this slab over the untouched slab's and the free projectile's. The other methods' are single points on r²SCAN's structures. One k-point couples the damage to its periodic images, so each method's value includes -0.01 eV, by which a shifted 2×2 mesh changes r²SCAN's on the same structures. Places are given less the layer's own drift and ripples.", "lasting_energy_eV (negative is downhill)": {"r²SCAN": -1.25, "r²SCAN+rVV10": -1.31, "PBEsol": -1.82, "RPBE": -1.26}, "methods_on_its_sign": "they agree", "net_moment_before_and_after_μB": [0.0, 1.0], "the_projectile's_place": "1.45 -0.30 1.77"}, "starting_structure": {"about": "36 atoms at and beneath the first contact, relaxed in r²SCAN. All places are in Cartesian Å, with x and y from the aim, and z from the host's top. The line of flight crosses x = y = 0 at z = -1.56.", "cell": [[-9.512, 16.475, 0.0], [-9.512, -16.475, 0.0], [0.0, 0.0, 17.1]], "r²SCAN_gap_on_these_k-points_eV": 2.03, "atoms": ["S 1.49 -0.95 0.00", "S -0.09 1.80 0.00", "S -1.68 -0.95 0.00", "S 3.08 1.80 0.00", "S -0.09 -3.69 0.00", "S -3.26 1.80 0.00", "S 4.66 -0.95 0.00", "S 1.49 4.54 0.00", "S 3.08 -3.69 0.00", "S -1.68 4.54 0.00", "S -3.26 -3.69 0.00", "S -4.85 -0.95 0.00", "W -0.09 -0.03 -1.56", "W 3.08 -0.03 -1.56", "W 1.49 2.71 -1.56", "W 1.49 -2.78 -1.56", "W -1.68 2.71 -1.56", "W -1.68 -2.78 -1.56", "W -3.26 -0.03 -1.56", "W 4.66 2.71 -1.56", "W 4.66 -2.78 -1.56", "W -0.09 5.46 -1.56", "W -0.09 -5.53 -1.56", "W -4.85 2.71 -1.56", "S 1.49 -0.95 -3.13", "S -0.09 1.80 -3.13", "S -1.68 -0.95 -3.13", "S 3.08 1.80 -3.13", "S -0.09 -3.70 -3.13", "S -3.26 1.80 -3.13", "S 4.66 -0.95 -3.13", "S 1.49 4.54 -3.13", "S 3.08 -3.70 -3.13", "S -1.68 4.54 -3.13", "S -3.26 -3.70 -3.13", "S -4.85 -0.95 -3.13"]}, "notes_on_the_results": {"doubts": ["The total energy rose by up to 0.20 eV (4% of the impact's energy).", "The run reached its limit of time at 702 fs, while an atom was still fast or loose or might rebound, so more might yet have happened."]}, "run_times": ["r²SCAN relaxation in VASP (108 atoms): 1,420 s on 32 vCPUs (Intel Xeon).", "single points of a free atom or molecule in VASP, in several spin states (r²SCAN) (1 atoms): 80 s on 16 vCPUs (AMD EPYC).", "a leg of a r²SCAN trajectory in VASP, 13 runs (109 atoms): 2,643 to 14,663 s each on 32 vCPUs (AMD EPYC, Intel Xeon).", "single points in VASP (r²SCAN, r²SCAN+rVV10, PBEsol, RPBE), 3 runs (108 to 109 atoms): 535 to 721 s each on 32 vCPUs (AMD EPYC, Intel Xeon).", "single points of a free atom or molecule in VASP, in several spin states (r²SCAN, r²SCAN+rVV10, PBEsol, RPBE) (1 atoms): 267 s on 16 vCPUs (AMD EPYC).", "r²SCAN relaxation in VASP, after an impact (109 atoms): 2,923 s on 32 vCPUs (Intel Xeon).", "single point in VASP (r²SCAN), 2 runs (108 to 109 atoms): 1,304 to 3,275 s each on 32 vCPUs (AMD EPYC).", "r²SCAN single point in VASP, with Bader's charges by critic2 (108 atoms): 315 s on 32 vCPUs (AMD EPYC)."]}